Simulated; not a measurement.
{"formula": "La2Co2SnGeC", "space_group": "Cm", "property": "band gap", "method": {"name": "HSE06, without phonons or spin–orbit coupling", "program": "dft", "known_error": "In our tests HSE06 closed several narrow gaps, of up to 0.3 eV, and an optical one of 0.75 eV. A zero can also be false where the real crystal has a lower symmetry."}, "notes": ["The remaining notes are on the crystal's structure and ground state.", "r²SCAN puts the magnetic metals Cr, Fe and Co too low in energy beside many of their compounds, so one that has been made can seem unstable, most of all where that element is among its competing phases."], "structure": {"cell": {"a": 11.192, "b": 4.252, "c": 7.316, "beta": 128.05}, "sites": [["La", "2a", 0, 0, 0], ["La", "2a", 0.1121, 0, 0.6373], ["Co", "2a", 0.3641, 0, 0.5576], ["Co", "2a", 0.7255, 0, 0.0764], ["Sn", "2a", 0.3796, 0, 0.2149], ["Ge", "2a", 0.7392, 0, 0.426], ["C", "2a", 0.5472, 0, 0.8132]], "relaxed_in": "r²SCAN", "starting_structure": "a calculated one from the Open Quantum Materials Database"}, "values": {"band_gap_eV": 0.0, "band_gap_with_spin_orbit_eV": null}, "ground_state": {"method": "r²SCAN", "program": "dft", "energy_above_hull_meV_per_atom": 51, "band_gap_eV": 0.0, "band_gap_with_spin_orbit_eV": 0.0, "magnetic_order": "none"}, "notes_on_the_results": {"notes": ["HSE06 with spin–orbit coupling wasn't run, since so plain a metal would have no gap with it either."]}, "run_times": {"this_property": ["HSE06 single point with band energies (7 atoms, 135 k-points, bands at 11 k-points): 38 s on 16 vCPUs (AMD EPYC)."]}}